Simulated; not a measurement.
{"formula": "CsTl3Br8", "space_group": "P-3m1", "property": "spin–orbit splittings at the band edges", "method": {"name": "r²SCAN with spin–orbit coupling", "program": "dft", "known_error": "In our tests on 11 semiconductors with no atom heavier than tellurium, r²SCAN's split-off energies were typically 5% under the measured ones (in Carrier and Wei, arXiv:cond-mat/0403409), while its gaps are usually too narrow, and its spin splittings have had only one test against measurement (Sakano et al., arXiv:1205.3005)."}, "notes": ["The bands, and so the gap, were made self-consistent with spin–orbit coupling, with no atom moved.", "The crystal has an inversion, which with time reversal keeps every level twofold, so no band's spins are split.", "Coordinates of k are in the reciprocal axes of the conventional cell.", "The remaining notes are on the crystal's structure and ground state.", "The gap of a halide in r²SCAN+rVV10 is typically 25 to 35% too narrow, by our tests."], "values": {"r²SCAN_gap_without_the_coupling_eV": 1.78, "r²SCAN_gap_with_the_coupling_eV": 1.73, "valence_top_at": "near k = (0.19, 0.25, 0.02)", "conduction_bottom_at": "A", "valence_spin_splitting_meV": 0, "valence_spin_splitting_coefficient_α_eV_Å": 0, "conduction_spin_splitting_meV": 0, "conduction_spin_splitting_coefficient_α_eV_Å": 0}, "structure": {"cell": {"a": 7.957, "c": 10.608}, "sites": [["Cs", "1a", 0, 0, 0], ["Tl", "1b", 0, 0, 0.5], ["Tl", "2d", "1/3", "2/3", 0.1851], ["Br", "2d", "1/3", "2/3", 0.9433], ["Br", "6i", 0.1582, 0.8418, 0.2757]], "relaxed_in": "r²SCAN+rVV10", "starting_structure": "a calculated one from the Alexandria database"}, "ground_state": {"method": "r²SCAN+rVV10", "program": "dft", "energy_above_hull_meV_per_atom": 91, "magnetic_order": "none"}, "notes_on_the_results": {"notes": ["Without the coupling, neither edge is a threefold level that lies clear of the other bands, so no split-off energy is given."]}, "run_times": {"this_property": ["r²SCAN single point, 2 runs (12 atoms): 7 s (18 k-points) and 15 s (100 k-points) on 4 vCPUs (Intel Xeon).", "r²SCAN single point with band energies, 2 runs (12 atoms, 18 k-points): 10 s (bands at 8 k-points) and 18 s (bands at 30 k-points) on 4 vCPUs (Intel Xeon).", "r²SCAN+SOC single point with band energies (12 atoms, 18 k-points, with a search for the band edges over many further k-points): 10 s on 16 vCPUs (Intel Xeon).", "Together these used 6.0 vCPU-minutes."]}}